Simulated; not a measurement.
{"formula": "ZnGa2Se3S", "space_group": "P1", "property": "effective masses", "method": {"name": "r²SCAN without spin–orbit coupling or phonons, as the bare bands' conductivity masses, averaged over each edge's carriers at 300 K", "program": "The DFT code and BoltzTraP2 26.3.1", "known_error": "In our tests against HSE06 with spin–orbit coupling, r²SCAN's mean masses were 8% off for the electrons of 12 semiconductors and 13% off for the holes of nine, which were mostly too light."}, "notes": ["A carrier's mass is the harmonic mean over directions.", "The distance to the next band is the least at one k-point, among the states within 0.1 eV of the edge.", "The remaining notes are on the crystal's structure and ground state.", "The gap in r²SCAN is typically 20 to 30% too narrow, by our tests."], "values": {"electron_mass_mₑ": 0.2, "electron_masses_by_direction_mₑ": {"at 17° from [1−1−1]": 0.18, "at 18° from b": 0.19, "at 19° from the normal to the ab plane": 0.24}, "electron_density_of_states_mass_mₑ": 0.19, "effective_density_of_conduction_states_at_300_K_per_cm3": 2.1e+18, "conduction_bottom_at": "Γ", "distance_to_the_next_conduction_band_eV": 1.01, "hole_mass_mₑ": 0.8, "hole_masses_by_direction_mₑ": {"at 11° from [011]": 0.53, "at 10° from [110]": 0.67, "at 15° from [101]": 2.6}, "hole_density_of_states_mass_mₑ": 2.3, "effective_density_of_valence_states_at_300_K_per_cm3": 8.5e+19, "valence_top_at": "Γ", "distance_to_the_next_valence_band_eV": 0.01}, "structure": {"cell": {"a": 5.497, "b": 5.516, "c": 6.636, "alpha": 114.56, "beta": 113.7, "gamma": 90.62}, "sites": [["Zn", "1a", 0, 0, 0], ["Ga", "1a", 0.5117, 0.5116, 0.0023], ["Ga", "1a", 0.7547, 0.2665, 0.51], ["Se", "1a", 0.1374, 0.1189, 0.7362], ["Se", "1a", 0.3802, 0.8766, 0.2702], ["Se", "1a", 0.8995, 0.4077, 0.2699], ["S", "1a", 0.6274, 0.6269, 0.7513]], "relaxed_in": "r²SCAN", "starting_structure": "a calculated one from the Open Quantum Materials Database"}, "ground_state": {"method": "r²SCAN", "program": "dft", "energy_above_hull_meV_per_atom": 4, "magnetic_order": "none"}, "run_times": {"this_property": ["r²SCAN single point with band energies, 5 runs (7 atoms, 64 k-points): from 13 s (bands at 320 k-points) to 28 s (bands at 298 k-points) on 16 vCPUs, summing to 89 s.", "BoltzTraP2, band interpolation and Boltzmann transport (7 atoms, 4 bands, 729 irreducible k-points): 15 s on 4 vCPUs (Intel Xeon).", "Together these used 25 vCPU-minutes."]}}